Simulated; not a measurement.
{"reaction": "[NiI2]2 → 2 NiI2", "what": "Splitting the dimer of nickel diiodide, in the gas", "about": "Each species is calculated as one uncharged molecule in vacuum, in its lowest form found, whatever its form in a real solid, liquid or vapour. Molecules are chosen to fill series, and some have never been made.", "series": ["Splitting the dimer of MI2, in the gas", "Splitting the dimer of NiZ2, in the gas"], "method": {"program": "The DFT code, in Gaussian basis sets, with all electrons and scalar relativity (X2C).", "structures": "Shapes, conformers and spins were searched with the learned potential OrbMol-v2. The lowest few of each spin were then relaxed in PBE0-D3(BJ), which also gave the harmonic vibrations. That used x2c-TZVPPall on C and H, and the energies' basis on other atoms.", "energies": "Single points on those structures, each with a search for lower electronic states, in x2c-TZVPPall (quadruple zeta from K on) with added diffuse functions, and with no counterpoise correction. Open shells are unrestricted, and so is a singlet where that lowers it. Each species has the spin that is lowest in ωB97M-V, which is the main method. ωB97M(2) is a double hybrid. Its second-order term can fail badly for a partly filled d shell, above all in the first row.", "thermal_terms": "An ideal gas at 1 bar, of rigid rotors with PBE0-D3(BJ)'s unscaled harmonic vibrations. The entropy of modes under about 100 cm⁻¹ is damped by Grimme's formula. Only one conformer counts, so entropies and free energies of floppy molecules are rough. All the methods share these terms, and the spin–orbit shift.", "charges_and_bond_orders": "Intrinsic charges and spin populations come from the DFT code's own form of intrinsic atomic orbitals, and bond orders are Wiberg–Mayer indices in similar orbitals.", "spin_orbit_coupling": "Its shift is that of self-consistent two-component PBE0, in a triple-zeta basis with spin–orbit core potentials on heavy atoms. A light degenerate radical has its first-order lowering instead, and a free F, Cl or Br atom has its hydride's shift plus that lowering (an atom's from the DFT code's built-in PBE atom)."}, "check_against_measurements": "This reaction counts as unchecked, as the check had too few cases like it. On 20 measured enthalpies of splitting dimers (halides of Li, Na, K, Al, Ga, In, Sn and Fe, and Al2Me6), ωB97M-V is off by a mean of 5 kJ/mol (3.1%), and passes the marks that were set beforehand.", "check_of_the_search": "Of 139 random reactions that were searched again, with 2.5 times the effort and other random starts, 0 of 263 species and 2 of 32 saddles came out over 4 kJ/mol lower. The largest fall in a barrier was 41 kJ/mol (13%). The reaction enthalpies moved by a mean of 0.1 kJ/mol (0.04%). That leaves out 1 whose repeat hadn't ended.", "doubts": ["Some of these results are doubtful; see the notes after them."], "products_less_reactants": {"enthalpy_at_298_K_kJ_per_mol": {"ωB97M-V": 134.4, "PBE0-D3(BJ)": 137.2, "r²SCAN-D4": 130.8, "ωB97M(2)": 154.0}, "agreement": "The 4 values agree on its sign. They span 23 kJ/mol, or 17% of ωB97M-V's.", "no_value": {"CCSD(T)": "A species has opposed spins, which this run wasn't set up to hold."}, "its_parts_kJ_per_mol": {"ωB97M-V electronic energy": 139.0, "spin–orbit shift": -3.5, "PBE0-D3(BJ) zero-point energy": -2.6, "heating to 298 K": 1.5}, "PBE0-D3(BJ)_entropy_at_298_K_J_per_mol_K": 166, "ωB97M-V_Gibbs_energy_at_1_bar_kJ_per_mol": {"298 K": 85, "500 K": 50, "700 K": 15}, "D3(BJ)_dispersion's_part_of_PBE0's_value_kJ_per_mol": 28.2}, "repeat_with_ωB97M-V's_structures": {"reaction": {"enthalpy_at_298_K_kJ_per_mol": {"ωB97M-V": 135.0, "PBE0-D3(BJ)": 136.9, "r²SCAN-D4": 133.2, "ωB97M(2)": 157.8}, "change_from_the_first_kJ_per_mol": {"ωB97M-V electronic energy": 0.7, "zero-point energy": 0.5}}}, "ceilings_on_the_rate": {"method": "A rough ceiling, as no path was searched: the equilibrium constant, times the rate at which the two products would rejoin if every collision of hard spheres 5 Å across did so, and at most kT/h. A barrier to rejoining, a change of spin or the need to line up makes the real rate lower, perhaps by powers of ten. It's the forward rate alone, in the high-pressure limit, so a small molecule at a reactor's pressure can be far slower, and a surface far faster. The rates aren't checked against measurements, and an error of 10 kJ/mol changes one 8-fold at 300 °C. The methods share their entropies, whose error can be tenfold too, and isn't in the spread.", "200 °C": {"log10_of_the_rate_per_s": {"ωB97M-V": 3.2, "PBE0-D3(BJ)": 2.9, "r²SCAN-D4": 3.6, "ωB97M(2)": 1.0}, "spread_across_methods_in_powers_of_ten": 2.6, "in_ωB97M-V": {"set_by": "the products' parting", "ΔH_kJ_per_mol": 133, "log10_of_the_prefactor_of_exp(−ΔH/RT)_per_s": 17.9}}, "300 °C": {"log10_of_the_rate_per_s": {"ωB97M-V": 5.8, "PBE0-D3(BJ)": 5.5, "r²SCAN-D4": 6.1, "ωB97M(2)": 4.0}, "spread_across_methods_in_powers_of_ten": 2.1, "in_ωB97M-V": {"set_by": "the products' parting", "ΔH_kJ_per_mol": 132, "log10_of_the_prefactor_of_exp(−ΔH/RT)_per_s": 17.8}}, "400 °C": {"log10_of_the_rate_per_s": {"ωB97M-V": 7.6, "PBE0-D3(BJ)": 7.3, "r²SCAN-D4": 7.8, "ωB97M(2)": 6.0}, "spread_across_methods_in_powers_of_ten": 1.8, "in_ωB97M-V": {"set_by": "the products' parting", "ΔH_kJ_per_mol": 132, "log10_of_the_prefactor_of_exp(−ΔH/RT)_per_s": 17.8}}}, "species": [{"species": "[NiI2]2", "name": "nickel diiodide dimer", "formula": "I4Ni2", "spin": "singlet", "⟨S²⟩_in_ωB97M-V": 1.974, "spins_tried": ["singlet", "quintet"], "electronic_energies_of_other_low_spins_over_this_one_kJ_per_mol": {"quintet": {"ωB97M-V": 7.8, "PBE0-D3(BJ)": 6.2, "r²SCAN-D4": 9.5, "ωB97M(2)": 20.3}}, "starts_relaxed": {"by the learned potential": 54, "by DFT, until clearly higher": 8}, "in_PBE0-D3(BJ)": {"bonds_to_the_centre": [{"ligand": "I", "count": 1, "distances_Å": {"Ni–I": 2.417}, "bond_order": 0.76, "relaxed_force_constant_N_per_m": 156, "ligand's_intrinsic_charge_e": -0.52}, {"ligand": "I", "count": 3, "binds": "bridging", "distances_Å": {"Ni–I": [2.506, 2.743]}, "sum_of_those_bonds'_orders": 0.89, "ligand's_intrinsic_charge_e": -0.43}], "angles_degrees": {"I–Ni–I": [90, 125, 126]}, "distance_between_the_centres_Å": 2.71, "bond_order_between_the_centres": 0.03, "centre's_charge_e": {"intrinsic": 0.92, "Bader": 0.77}, "centre's_intrinsic_spin_population": -1.58, "dipole_moment_D": 4.16, "highest_filled_level_eV": -7.38, "orbital_gap_eV": 3.22, "zero_point_energy_kJ_per_mol": 10.0, "entropy_at_298_K_J_per_mol_K": 471, "strongest_harmonic_infrared_bands_[cm⁻¹,km/mol]": [[100, 6], [212, 30], [229, 32], [400, 31]], "atoms_Å": "Ni 0.000 0.000 0.000; I 1.062 -2.107 0.525; I 0.160 2.274 1.526; Ni -1.203 2.359 -0.575; I 0.432 1.488 -2.263; I -2.707 0.379 -0.275"}}, {"species": "NiI2", "name": "nickel diiodide", "formula": "I2Ni", "spin": "triplet", "⟨S²⟩_in_ωB97M-V": 2.009, "spins_tried": ["singlet", "triplet"], "electronic_energies_of_other_low_spins_over_this_one_kJ_per_mol": {"broken-symmetry singlet (a mixture of spins, with ⟨S²⟩ = 1.01 in ωB97M-V)": {"ωB97M-V": 63.0, "PBE0-D3(BJ)": 52.5, "r²SCAN-D4": 50.0, "ωB97M(2)": 38.9}}, "starts_relaxed": {"by the learned potential": 14, "by DFT, until clearly higher": 6}, "in_PBE0-D3(BJ)": {"bonds_to_the_centre": [{"ligand": "I", "count": 2, "distances_Å": {"Ni–I": 2.38}, "bond_order": 0.82, "relaxed_force_constant_N_per_m": 181, "ligand's_intrinsic_charge_e": -0.46}], "angles_degrees": {"I–Ni–I": [180]}, "centre's_charge_e": {"intrinsic": 0.92, "Bader": 0.76}, "centre's_intrinsic_spin_population": 1.62, "dipole_moment_D": 0.01, "highest_filled_level_eV": -7.96, "orbital_gap_eV": 3.51, "zero_point_energy_kJ_per_mol": 3.7, "entropy_at_298_K_J_per_mol_K": 319, "strongest_harmonic_infrared_bands_[cm⁻¹,km/mol]": [[355, 88]], "atoms_Å": "Ni 0.000 0.000 0.000; I -2.009 0.479 1.183; I 2.005 -0.486 -1.186"}}], "notes_on_the_results": {"doubts": ["In ωB97M-V, [NiI2]2 is a mixture of spins (⟨S²⟩ is 1.97, against 0.00 for a pure singlet), and its energy isn't corrected for that.", "In ωB97M-V the quintet of [NiI2]2 is only 8 kJ/mol higher, which is too little to be sure of its spin."], "remarks": ["The dimer is bridged by 3 I."]}, "run_times": ["search over shapes, conformers and spins, with the learned potential OrbMol-v2, 2 runs (3 to 6 atoms): 16 to 37 s each on 4 vCPUs (AMD EPYC).", "PBE0-D3(BJ) relaxations and vibrations, in the DFT code (6 atoms): 7,729 s on 16 vCPUs (AMD EPYC).", "single points in four functionals, with PBE0's charges and bond orders, in the DFT code, 3 runs (6 atoms): 746 to 1,266 s each on 8 vCPUs (AMD EPYC).", "PBE0-D3(BJ) relaxations and vibrations, in the DFT code (3 atoms): 3,621 s on 4 vCPUs (AMD EPYC).", "single points in four functionals, with PBE0's charges and bond orders, in the DFT code, 3 runs (3 atoms): 380 to 696 s each on 4 vCPUs (AMD EPYC, Intel Xeon).", "PBE0 single points without and with spin–orbit coupling, in the DFT code (6 atoms): 397 s on 8 vCPUs (AMD EPYC).", "PBE0 single points without and with spin–orbit coupling, in the DFT code (3 atoms): 79 s on 4 vCPUs (AMD EPYC).", "CCSD(T) in a triple-zeta basis, and MP2 in a quadruple-zeta one, in the DFT code, 2 runs (3 atoms): 184 to 193 s each on 8 vCPUs (AMD EPYC).", "ωB97M-V relaxation and vibrations, in the DFT code (6 atoms): 2,795 s on 16 vCPUs (AMD EPYC).", "ωB97M-V relaxation and vibrations, in the DFT code (3 atoms): 2,300 s on 8 vCPUs (Intel Xeon)."]}